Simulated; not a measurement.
{"film": "amorphous InGaZnO₄ of low density (4.75 g/cm³)", "defect": "one added H", "method": "Plane-wave PAW DFT in VASP 6.6.1, with the potentials In_d, Ga_d_GW, Zn, O and H, at 450 eV, in a periodic amorphous cell of about 72 metal atoms, made self-consistent at the one k-point (¼, ¼, ¼). Each run begins with a rough one in PBEsol, which in a charged cell gives a BRMIX warning, as it starts from neutral atoms. Every run is a single point at a structure that r²SCAN relaxed in our DFT code, in a cell that a learned potential had quenched. A defect's structure is a minimum from a search about one site. It needn't be the lowest there, nor its charge the stable one. The cell has one defect for about 100 O, and a uniform background cancels any charge. Its O are matched to the perfect film's by the least movement, which also names any vacant site, and a distance from the defect is from the nearest of that site and its H. r²SCAN and LAK are meta-GGAs, and HSE06 is a screened hybrid. A quadrupole coupling, as NMR sees it, is C_Q = eQV_zz/h, where V_zz is the largest principal value in size of the electric field gradient at the nucleus, with the atoms at rest and no spin. η is that tensor's asymmetry, from 0 to 1, and near 1 the sign of C_Q means little. Q is 2.85783 for ²H, −25.58 for ¹⁷O, 772 for ¹¹⁵In, 107 for ⁷¹Ga and 122 for ⁶⁷Zn, in mb (Pyykkö, Mol. Phys. 116, 1328, 2018), the last good to 8%. The cores are frozen, so their polarisation is left out. The atoms described are any H, any hydroxyl's O, the nearest metal to any H on metal and, where electrons are trapped, the nearby metal or pair of metals whose spheres gain most s electrons in r²SCAN. Beside an H, those must also match the metals that hold the electrons in our DFT code. If that leaves no O or no metal, the most changed one is added, which is that within 4 Å whose 1s level the defect moves most, up or down. In, Ga and Zn count as bonded to O within 2.65, 2.35 and 2.5 Å, and to H within 2.45, 2.2 and 2.25, and H to O within 1.3.", "film's_making": "The film is modelled by 8 cubic, periodic and stoichiometric cells of 168 atoms, with no surface and no hydrogen of their own. A learned potential cooled each from a melt, at 10 K/ps from 1,900 to 700 K, in a swollen box that it then released, which left it less dense, with wider voids. r²SCAN relaxed the cells to zero pressure, though a cube keeps a shear stress of about 1 GPa, and aged them: it put a vacancy (neutral, and +2) or a proton at each O, or a hydride beside each metal atom, relaxed, undid that and relaxed again, and kept any form that was over 0.04 eV lower with no O–O or metal–metal bond. A wider search can still find lower ones. A sputtered or ALD film isn't made so, and its structure may differ.", "known_errors": "Against PySCF's r²SCAN with all electrons in 11 small molecules, the gradients at In, Ga and Zn were on average 10 to 12% too small with the usual potentials, and 2 to 4% with semicore ones, which free the next s and p shells. With either they were about 4% too small at O, and 3% too large at H. In four cells of amorphous InGaZnO₄, semicore potentials raised In's by 10%, Ga's by 9% and Zn's by 4%. No value here is corrected for that. In five defects' cells with the usual potentials, a cutoff of 600 eV or four k-points moved an element's in r²SCAN by under 1% on average. No larger cell was tried, and no second code has repeated a film.", "lab_check": "Against seven measured couplings of Zn, Ga and O in crystalline oxides and hydroxides, r²SCAN's median miss was 20%, which misses our bar of 15%, LAK's 20% and HSE06's 18%. r²SCAN's were 20 to 26% too small at three Ga, 43% at the one Zn, and up to 17% too large at three O. With semicore potentials, which we tried afterwards, its median miss was 18%. We found none at In or H, or in a film.", "series": "Quadrupole couplings: added H atoms in amorphous InGaZnO₄ of low density (4.75 g/cm³)", "cell": {"name": "cell 3, site 92", "atoms_with_no_defect": "In24 Ga24 Zn24 O96", "side_Å": 13.65, "film's_density_g/cm³": 4.75}, "charge": "−1", "hydrogen_is": "a hydroxyl", "atoms_within_4_Å_of_the_defect_or_described_below,_by_their_numbers_in_this_cell,_xyz_in_Å": "H 168: 0.00 0.00 0.00; O 158: 0.17 -0.57 0.76; Zn 54: -0.96 -0.28 2.27; O 84: 1.29 0.33 -2.47; O 154: 0.98 2.67 -0.46; In 23: 0.58 -2.87 0.15; O 92: 2.42 -1.97 -0.32; Ga 32: 2.25 -1.28 -2.09; Ga 37: 1.78 2.06 -2.01; O 125: 0.66 -2.59 -2.37; O 142: -2.26 2.84 0.35; Zn 58: -2.06 -2.92 0.71; O 76: -1.65 1.31 3.00; In 18: 3.62 -0.39 0.44; O 83: -2.02 -1.96 2.52; Ga 33: 2.23 2.95 0.89; Zn 57: -0.71 3.76 -0.55; O 130: 0.20 -0.84 3.82; O 129: 3.47 1.59 1.11", "about_this_form": ["A wider search in r²SCAN has since found a lower form at this site and charge.", "In r²SCAN this form's highest filled level lies over the conduction edge or within 0.3 eV of it, so in a larger cell the band may take its electrons.", "Its H is bonded as at charge +1, and metals nearby trap the two further electrons. Except in Ga-rich films with no In, such forms nearly always lie over their site's form at +1 in HSE06, even with the Fermi level at the conduction edge."], "nuclei": [{"nucleus": "²H of atom 168", "is": "a hydroxyl's H", "neighbours_(and_how_many_O_each_metal_has)": "nearest O at 0.965 and 2.81 Å; its O has Zn at 1.90 Å (4 O), In at 2.42 Å (5 O)", "C_Q_MHz": {"r²SCAN": 0.309, "LAK": 0.31, "HSE06": 0.311}, "η": {"r²SCAN": 0.04, "LAK": 0.04, "HSE06": 0.04}}, {"nucleus": "¹⁷O of atom 158", "is": "a hydroxyl's O", "neighbours_(and_how_many_O_each_metal_has)": "Zn at 1.90 Å (4 O), In at 2.42 Å (5 O); H at 0.965 Å", "from_the_defect_Å": 0.97, "in_the_perfect_film": "Zn at 1.93 Å (4 O), Zn at 2.04 Å (4 O), In at 2.10 Å (5 O), Zn at 2.19 Å (4 O)", "moved_from_there_Å": 1.93, "in_the_perfect_film_in_r²SCAN": {"C_Q_MHz": -2.67, "η": 0.84}, "C_Q_MHz": {"r²SCAN": -7.06, "LAK": -7.19, "HSE06": -7.19}, "η": {"r²SCAN": 0.67, "LAK": 0.6, "HSE06": 0.68}}, {"nucleus": "¹¹⁵In of atom 23", "is": "a metal with a share of the trapped electrons", "neighbours": "O at 2.10, 2.26, 2.31, 2.42 and 2.53 Å; nearest metal Zn at 2.70 Å", "from_the_defect_Å": 2.94, "in_the_perfect_film": "O at 2.06, 2.10, 2.10, 2.19 and 2.32 Å; nearest metal Zn at 3.16 Å", "moved_from_there_Å": 0.29, "s_electrons_gained_in_r²SCAN": 0.12, "in_the_perfect_film_in_r²SCAN": {"C_Q_MHz": 195, "η": 0.93}, "C_Q_MHz": {"r²SCAN": -341, "LAK": -350, "HSE06": -365}, "η": {"r²SCAN": 0.61, "LAK": 0.58, "HSE06": 0.59}}, {"nucleus": "⁶⁷Zn of atom 58", "is": "a metal with a share of the trapped electrons", "neighbours": "O at 1.96, 2.05 and 2.05 Å; nearest metal In at 2.70 Å", "from_the_defect_Å": 3.64, "in_the_perfect_film": "O at 1.89, 1.93, 1.98 and 2.06 Å; nearest metal Ga at 2.73 Å", "moved_from_there_Å": 0.75, "s_electrons_gained_in_r²SCAN": 0.05, "in_the_perfect_film_in_r²SCAN": {"C_Q_MHz": 27.1, "η": 0.72}, "C_Q_MHz": {"r²SCAN": 27.9, "LAK": 28.6, "HSE06": 29.0}, "η": {"r²SCAN": 0.32, "LAK": 0.27, "HSE06": 0.27}}], "other_atoms_within_4_Å": {"columns": "the atom (and its neighbours), its distance from the defect in Å, C_Q in MHz in the perfect film in r²SCAN, the same here in r²SCAN, LAK and HSE06, and η here in r²SCAN", "rows": ["Zn 54 (4 O) 2.48 38.2 19.5 19.8 20.1 0.94", "O 84 (Ga2Zn) 2.81 5.73 5.50 5.15 5.66 0.41", "O 154 (Ga2Zn) 2.88 5.82 5.69 5.23 5.87 0.17", "O 92 (In2Ga) 3.14 4.95 4.83 4.40 5.04 0.15", "Ga 32 (5 O, was 4 O) 3.33 22.7 -16.9 -17.0 -17.5 0.15", "Ga 37 (4 O) 3.38 -11.2 11.7 11.6 12.1 0.48", "O 125 (In3Ga, was In3) 3.57 5.68 5.09 4.64 5.32 0.58", "O 142 (GaZn2) 3.64 5.63 5.56 5.18 5.70 0.32", "O 76 (GaZn2) 3.67 4.75 4.49 4.06 4.68 0.55", "In 18 (5 O) 3.67 229 310 305 327 0.66", "O 83 (GaZn3, was GaZn2) 3.78 -3.74 -3.21 -3.02 -3.37 0.39", "Ga 33 (4 O) 3.81 -4.1 -5.1 -5.2 -5.4 0.59", "Zn 57 (4 O) 3.86 11.0 10.4 10.5 10.6 0.58", "O 130 (In2Zn2) 3.92 -2.92 -2.63 -2.53 -2.76 0.81", "O 129 (In2Ga) 3.97 4.82 4.72 4.42 4.93 0.74"]}, "run_times": ["r²SCAN ground state, with core levels and field gradients, in VASP, 2 runs (168 to 169 atoms): 733 to 928 s each on 16 vCPUs (AMD EPYC, Intel Xeon).", "LAK ground state, with core levels and field gradients, in VASP (169 atoms): 750 s on 16 vCPUs (Intel Xeon).", "HSE06 ground state, with core levels and field gradients, in VASP (169 atoms): 2,667 s on 16 vCPUs (AMD EPYC)."]}